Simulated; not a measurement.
{"formula": "CeCo9Si4", "space_group": "I4/mcm", "property": "Bader charges", "method": {"name": "r²SCAN, with Bader's analysis of the density", "program": "our DFT code", "known_error": "In our tests on over 100 crystals, our DFT code's and VASP's mean charges of an element differed by 0.01 e in the median, and by about 0.3 e at most, in perchlorates, where our DFT code's match a calculation with all the electrons."}, "notes": ["Sites are numbered by element in the order of the structure's list, and are given only where an element's atoms differ by 0.05 e or more.", "A Bader charge is not an oxidation state: in a salt it's usually smaller, and in an alloy it also counts how the atoms share the space.", "Our own script averages the atoms' charges, and gives any maximum of the density on a bond between two like atoms of a non-metal or metalloid to those atoms.", "Electrons between the atoms, as in an electride, count as an atom's unless the density has a maximum there.", "The remaining notes are on the crystal's structure and ground state.", "r²SCAN leaves the 4f electron of trivalent Ce at the Fermi level, which can make an insulator a metal. A partly filled 4f shell has several states in r²SCAN, and a calculation can end in one that is up to 0.1 eV per atom above the lowest.", "r²SCAN can give a metal moments that are too large, or that the real one lacks, and can choose the wrong order."], "caution": "The crystal's structure or ground state is in some doubt; see the notes after the results.", "structure": {"cell": {"a": 7.685, "c": 11.585}, "sites": [["Ce", "4a", 0, 0, 0.25], ["Co", "4d", 0, 0.5, 0], ["Co", "16k", 0.0678, 0.1966, 0], ["Co", "16l", 0.1293, 0.6293, 0.3191], ["Si", "16l", 0.1676, 0.6676, 0.1235]], "relaxed_in": "r²SCAN", "starting_structure": "a calculated one from the Materials Project"}, "values": {"mean_charges_e": {"Ce": 1.62, "Co": -0.23, "Si": 0.11}, "charges_of_unlike_sites_e": {"Co1": -0.39, "Co2": -0.12, "Co3": -0.3}, "mean_basin_volumes_Å3": {"Ce": 18.3, "Co": 11.5, "Si": 12.3}}, "ground_state": {"method": "r²SCAN", "program": "our DFT code", "energy_above_hull_meV_per_atom": 0, "magnetic_order": "ferromagnetic", "kind_of_order_is_decided_in_this_method": false}, "notes_on_the_results": {"notes": ["The remaining notes are on the crystal's structure and ground state.", "The magnetic order is undecided, since the lowest states are too close to rank with confidence."]}, "run_times": {"this_property": ["Our DFT code, r²SCAN single point with Bader charges (28 atoms, 400 k-points, spin-polarised): 2.6 min on 16 vCPUs (AMD EPYC)."]}}